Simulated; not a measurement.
{"formula": "Ge2TeS2", "space_group": "Cc", "property": "spin–orbit splittings at the band edges", "method": {"name": "r²SCAN with spin–orbit coupling", "program": "dft", "known_error": "In our tests on 11 semiconductors with no atom heavier than tellurium, r²SCAN's split-off energies were typically 5% under the measured ones (in Carrier and Wei, arXiv:cond-mat/0403409), while its gaps are usually too narrow, and its spin splittings have had only one test against measurement (Sakano et al., arXiv:1205.3005)."}, "notes": ["The bands, and so the gap, were made self-consistent with spin–orbit coupling, with no atom moved.", "Coordinates of k are in the reciprocal axes of the conventional cell.", "The remaining notes are on the crystal's structure and ground state.", "The gap in r²SCAN+rVV10 is typically 20 to 30% too narrow, by our tests."], "values": {"r²SCAN_gap_without_the_coupling_eV": 1.46, "r²SCAN_gap_with_the_coupling_eV": 1.37, "valence_top_at": "near k = (0, 0.88, 0)", "conduction_bottom_at": "near k = (0.2, 0, −0.51)", "valence_spin_splitting_meV": 38, "valence_spin_splitting_coefficient_α_eV_Å": 0.35, "conduction_spin_splitting_meV": 100, "conduction_spin_splitting_coefficient_α_eV_Å": 0.52}, "structure": {"cell": {"a": 9.668, "b": 14.206, "c": 6.706, "beta": 135.03}, "sites": [["Ge", "4a", 0, 0.0596, 0], ["Ge", "4a", 0.229, 0.2313, 0.1463], ["Te", "4a", 0.3291, 0.4151, -0.0218], ["S", "4a", 0.3203, 0.0742, 0.2941], ["S", "4a", 0.4578, 0.2965, 0.6099]], "relaxed_in": "r²SCAN+rVV10", "starting_structure": "a calculated one from the Alexandria database"}, "ground_state": {"method": "r²SCAN+rVV10", "program": "dft", "energy_above_hull_meV_per_atom": 159, "magnetic_order": "none"}, "notes_on_the_results": {"notes": ["Without the coupling, neither edge is a threefold level that lies clear of the other bands, so no split-off energy is given.", "Spins at the valence edge: the band's two branches lie 38 meV apart. The edge lies 0.055 Å⁻¹ from the zone-boundary point k = (0, 1, 0), where time reversal makes them meet, and 10 meV higher than the band there. Near that point they part by 2αk, with a linear coefficient α of 0.35 eV Å along [0 1 0], 0.16 roughly along [1 0 3], and next to nothing at right angles to both. The spins mix Rashba's pattern with Dresselhaus's. Their component along any one axis makes up at most 85% of their squared length, with each direction of k weighted by its splitting squared. By the same measure, Rashba's pattern makes up 77%.", "Spins at the conduction edge: the band's two branches lie 104 meV apart. The edge lies 0.173 Å⁻¹ from the zone-boundary point k = (0, 0, 0.5), where time reversal makes them meet, and 54 meV lower than the band there. Near that point they part by 2αk, with a linear coefficient α of 0.52 eV Å roughly along [1 0 1], 0.43 roughly along [0 0 1], and next to nothing at right angles to both. The spins keep mostly to one axis, along [0 1 0]. Their component along it makes up 100% of their squared length, with each direction of k weighted by its splitting squared. By the same measure, Rashba's pattern makes up 50%. But the spin–orbit field that splits the branches keeps less to one axis than the spins do, since they follow it more fully along some axes than along others. The field's share, which is the largest α² over the sum of α² along α's three principal axes, is 59%, and counts as the overall share."]}, "run_times": {"this_property": ["r²SCAN single point, 2 runs (10 atoms): 11 s (32 k-points) and 24 s (128 k-points) on 4 vCPUs (AMD EPYC).", "r²SCAN single point with band energies (10 atoms, 32 k-points, bands at 65 k-points): 6 s on 16 vCPUs (AMD EPYC).", "r²SCAN single point with band energies, 3 runs (10 atoms, 32 k-points): from 15 s (bands at 15 k-points) to 25 s (bands at 51 k-points) on 4 vCPUs (AMD EPYC), summing to 58 s.", "r²SCAN+SOC single point with band energies (10 atoms, 32 k-points, with a search for the band edges over many further k-points): 50 s on 16 vCPUs (AMD EPYC).", "Together these used 21 vCPU-minutes."]}}